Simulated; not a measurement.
{"title": "H₂O(g) + CH₃* → OH* + CH₄(g), at a surface In atom on InN(10-10)", "sort": "exchange with a surface group", "process": "epitaxy on InN from the vapour, or its doping, pretreatment or contamination", "equation": "H₂O(g) + CH₃* → OH* + CH₄(g)", "surface": "InN(10-10): the unreconstructed m-plane. It is clean but for the reacting site. The site is two bonded surface atoms (In and N), of which the first bears CH₃ and the second H. The step takes place at the first of those two atoms. In the equation, * marks a group on the surface.", "molecules": ["water"], "series": [{"series": "exchange with a surface group, as the crystal changes (reaction: H₂O(g) + CH₃* → OH* + CH₄(g); face: (10-10); cover of the other sites: none; other atom's group: H)", "what_changes": "the crystal", "here": "InN, at a surface In atom"}, {"series": "exchange with a surface group, as the reaction changes (crystal: InN; face: (10-10); cover of the other sites: none; other atom's group: H; at a surface In atom)", "what_changes": "the reaction", "here": "H₂O(g) + CH₃* → OH* + CH₄(g)"}, {"series": "exchange with a surface group, as the face changes (reaction: H₂O(g) + CH₃* → OH* + CH₄(g); crystal: InN; cover of the other sites: none; other atom's group: H; at a surface In atom)", "what_changes": "the face", "here": "(10-10)"}], "method": {"slab": "The slab has 6 atomic layers, and was built at the bulk's r²SCAN+rVV10 lattice constants. Its lowest two layers are held, as is the underside's ending of H. The top's reconstruction and cover were chosen, and weren't tested against others. For this record DFT relaxed all but the 48 held atoms of the slab's 117 (In₄₈CH₂₀N₄₈), in a periodic cell of 14.15 by 11.41 Å at 90° (1.61 nm²) that is 25 Å high.", "dft": "Plane-wave PAW DFT in our DFT code, with a cutoff of 540 eV (around which the plane waves fade out), a 2×2 mesh of k-points shifted from Γ by 0.5 and 0.5 of a step, Gaussian smearing of 0.02 eV and a dipole correction. Each gas is one molecule in a box, at the same cutoff. Structures were converged on r²SCAN+rVV10's own forces, to 0.03 eV/Å unless a doubt says otherwise, by our optimiser, in which a learned potential only chooses the next point. Each energy is then a single point with a search for lower electronic states, magnetic ones included. The values in HSE06-D3(BJ), rev-vdW-DF2 and RPBE are such single points on r²SCAN+rVV10's structures, and not those methods' own minima or saddles. RPBE has no dispersion term, so can put a state that dispersion binds, as it does a large adsorbed molecule, far too high.", "search": "Paths were searched with the potential PET-MAD (PET-MAD-S 1.6, learned from r²SCAN without spin), with D3(BJ) added. From 1 choice of reacting atoms it relaxed 103 poses with the bonds half made, tried to climb from 9 of them to saddles, and drove the bonds from 10 other starts, and found 11 paths, repeats included. One of the lowest paths was then tried in DFT. Each saddle has a negative curvature in DFT, and was followed down on both sides. A lower path, or another reaction altogether, may exist. Any barrier between the gas and the path's start wasn't searched for in DFT.", "zero_point_terms": "They are harmonic, from the vibrations of 12 atoms at and around the reacting bonds, with all the others held. Each is for r²SCAN+rVV10's own states, and needn't suit a method whose value is between others.", "warnings": "The optimiser's points go through the program's interface for dynamics, which can warn of a trajectory's energy whenever the search jumps to an unrelated structure. A real change of electronic state at a given structure shows against its single point, and is then listed as a doubt."}, "known_errors": ["This sort of step hasn't been checked against measurements. Where 17 of our saddles' energies from the gas were set against experiments, mostly for small molecules on silicon and metals, r²SCAN+rVV10 was off by 0.38 eV on average (70% of their mean size), and too low in 16. On the same structures the error was 0.30 eV (55%) in rev-vdW-DF2, 0.28 eV (51%) in RPBE.", "In 94 random steps of this kind, a second search with two to four times the tries found a path more than 0.1 eV lower, or one with no barrier, in 6, where barriers averaged 1.0 eV. Six slower ones hadn't ended, and neither search can find a mechanism that wasn't among its routes.", "On our structures, mostly of non-metals, VASP's single points repeated 133 of r²SCAN+rVV10's barriers to 0.008 eV on average (1% of their mean size), and 159 reaction energies to 0.012 eV (1%). A finer k-mesh moved such values by under 0.01 eV on average (under 1%), and by 0.17 eV at most.", "Energies are electronic ones, extrapolated to no smearing, with no zero-point, thermal or entropy terms and no spin–orbit coupling. They hold for this slab and coverage, and the slab's size wasn't varied for this case."], "reacting_bonds": {"site_and_mechanism": "the molecule's H atom bonds to the surface group's C atom, and the rest of the molecule stays on the surface", "bonds_to_form": ["H119–C114"], "bonds_to_break": ["O118–H119", "In2–C114"], "pairs_that_the_search_drew_together": ["O118–In2"]}, "outcome": "One saddle was found on the path.", "values": [{"quantity": "barrier", "definition": "The energy of the saddle less that of the path's start.", "eV": {"r²SCAN+rVV10": 0.83, "HSE06-D3(BJ)": 0.94, "rev-vdW-DF2": 0.83, "RPBE": 0.91}, "agreement": "The slab's 3 methods with dispersion span 0.11 eV, or 13% of r²SCAN+rVV10's value.", "zero_point_term_to_add_eV": {"r²SCAN+rVV10": -0.14}}, {"quantity": "saddle's energy from the gas", "definition": "The energy of the saddle less that of the reactants apart. It's negative where the saddle lies below the gas's level.", "eV": {"r²SCAN+rVV10": -0.09, "HSE06-D3(BJ)": 0.09, "rev-vdW-DF2": 0.09, "RPBE": 0.52}, "agreement": "The slab's 3 methods with dispersion disagree on the sign, and span 0.18 eV. RPBE, without dispersion, has the opposite sign to r²SCAN+rVV10.", "zero_point_term_to_add_eV": {"r²SCAN+rVV10": -0.04}}, {"quantity": "reverse barrier", "definition": "The energy of the saddle less that of the path's end.", "eV": {"r²SCAN+rVV10": 0.96, "HSE06-D3(BJ)": 0.9, "rev-vdW-DF2": 0.96, "RPBE": 1.05}, "agreement": "The slab's 3 methods with dispersion span 0.06 eV, or 6% of r²SCAN+rVV10's value.", "zero_point_term_to_add_eV": {"r²SCAN+rVV10": -0.11}}, {"quantity": "adsorption energy", "definition": "The energy of the path's start less that of the reactants apart. It's negative where the gas binds, before it reacts. Only places near the reacting sites were searched.", "eV": {"r²SCAN+rVV10": -0.91, "HSE06-D3(BJ)": -0.85, "rev-vdW-DF2": -0.74, "RPBE": -0.38}, "agreement": "The slab's 3 methods with dispersion agree on the sign, and span 0.17 eV, or 19% of r²SCAN+rVV10's value. RPBE, without dispersion, has the same sign as r²SCAN+rVV10.", "zero_point_term_to_add_eV": {"r²SCAN+rVV10": 0.09}}, {"quantity": "reaction energy", "definition": "The energy of the products apart less that of the reactants apart. It's negative where the step releases energy. The surface after was relaxed from this path's end, and may not be in its lowest form.", "eV": {"r²SCAN+rVV10": -0.77, "HSE06-D3(BJ)": -0.52, "rev-vdW-DF2": -0.67, "RPBE": -0.63}, "agreement": "The slab's 3 methods with dispersion agree on the sign, and span 0.25 eV, or 32% of r²SCAN+rVV10's value. RPBE, without dispersion, has the same sign as r²SCAN+rVV10.", "zero_point_term_to_add_eV": {"r²SCAN+rVV10": 0.03}}, {"quantity": "reaction energy before anything leaves", "definition": "The energy of the path's end less that of the reactants apart.", "eV": {"r²SCAN+rVV10": -1.05, "HSE06-D3(BJ)": -0.81, "rev-vdW-DF2": -0.87, "RPBE": -0.53}, "agreement": "The slab's 3 methods with dispersion agree on the sign, and span 0.24 eV, or 23% of r²SCAN+rVV10's value. RPBE, without dispersion, has the same sign as r²SCAN+rVV10.", "zero_point_term_to_add_eV": {"r²SCAN+rVV10": 0.07}}, {"quantity": "desorption energy of what leaves", "definition": "The energy of the products apart less that of the path's end. It includes the surface's relaxation afterwards, and no barrier to it was searched for.", "eV": {"r²SCAN+rVV10": 0.28, "HSE06-D3(BJ)": 0.29, "rev-vdW-DF2": 0.19, "RPBE": -0.11}, "agreement": "The slab's 3 methods with dispersion agree on the sign, and span 0.10 eV, or 36% of r²SCAN+rVV10's value. RPBE, without dispersion, has the opposite sign to r²SCAN+rVV10.", "zero_point_term_to_add_eV": {"r²SCAN+rVV10": -0.04}}], "rate_constants": {"about": "log₁₀ of rates in s⁻¹ over one saddle at one site, by harmonic transition-state theory. Each takes its method's energies, and r²SCAN+rVV10's quantum vibrations of the atoms that the zero-point terms cover, with those under 50 cm⁻¹ raised to that. The spread is that of the methods with dispersion. It isn't the whole error, since tunnelling, other paths, anharmonic motion and the other atoms' entropy are left out. None is given where a barrier is too low for the theory, or from a molecule that the method binds by under 3kT. They haven't been checked against measurements, and aren't rates of growth or etching.", "tables": [{"of": "From the gas over the saddle. It's for a free site and an ideal gas at 1 Torr, and holds while adsorbed molecules mostly desorb again. None is given where they would mostly fill the site.", "rates": [{"celsius": 400, "log10_per_second": {"r²SCAN+rVV10": 3.5, "HSE06-D3(BJ)": 2.2, "rev-vdW-DF2": 2.1, "RPBE": -1.1}, "spread_in_decades": 1.4}, {"celsius": 550, "log10_per_second": {"r²SCAN+rVV10": 3.4, "HSE06-D3(BJ)": 2.3, "rev-vdW-DF2": 2.2, "RPBE": -0.4}, "spread_in_decades": 1.2}, {"celsius": 700, "log10_per_second": {"r²SCAN+rVV10": 3.3, "HSE06-D3(BJ)": 2.4, "rev-vdW-DF2": 2.4, "RPBE": 0.1}, "spread_in_decades": 0.9}]}, {"of": "From the path's start over the saddle. The molecule can desorb instead, so this doesn't rank gases by how readily they react.", "rates": [{"celsius": 400, "log10_per_second": {"r²SCAN+rVV10": 7.6, "HSE06-D3(BJ)": 6.7, "rev-vdW-DF2": 7.6, "RPBE": 7.0}, "spread_in_decades": 0.9}, {"celsius": 550, "log10_per_second": {"r²SCAN+rVV10": 8.6, "HSE06-D3(BJ)": 7.9, "rev-vdW-DF2": 8.5, "RPBE": 8.1}, "spread_in_decades": 0.7}, {"celsius": 700, "log10_per_second": {"r²SCAN+rVV10": 9.3, "HSE06-D3(BJ)": 8.6, "rev-vdW-DF2": 9.2, "RPBE": 8.8}, "spread_in_decades": 0.7}]}, {"of": "Backwards from the path's end over the saddle. The molecule can desorb instead, so this doesn't rank gases by how readily they react.", "rates": [{"celsius": 400, "log10_per_second": {"r²SCAN+rVV10": 5.7, "HSE06-D3(BJ)": 6.1, "rev-vdW-DF2": null, "RPBE": null}}, {"celsius": 550, "log10_per_second": {"r²SCAN+rVV10": 6.8, "HSE06-D3(BJ)": 7.2, "rev-vdW-DF2": null, "RPBE": null}}, {"celsius": 700, "log10_per_second": {"r²SCAN+rVV10": null, "HSE06-D3(BJ)": 8.0, "rev-vdW-DF2": null, "RPBE": null}}]}]}, "states": {"about": "All of these are r²SCAN+rVV10's, unless a key names another method. An atom's number is its place in the cell, and a bonded neighbour is any atom within about 1.3 times the sum of the covalent radii, which at a saddle can be a mere contact. Energies count from the surface before the step, with any arriving gas far away. An imaginary wavenumber is from DFT's curvature along a direction that the optimiser's model gave, so its size is a lower limit. Stiff vibrations are the harmonic ones above 1300 cm⁻¹, of the atoms around the reacting bonds alone. A slab's gap and edges are those of the whole thin slab at its k-points, surface states and underside included, so they aren't the material's own. Those points omit Γ, so they can overstate even the slab's gap, and serve only to compare states. Where a molecule has no bound empty level, its LUMO is a state of its box. The dipole is the whole cell's, and is positive where its positive end is on top.", "in_order": [{"state": "the surface before the step", "is": "a minimum", "lengths_Å": {"In2–C114": 2.16}, "stiff_vibrations_per_cm": [1446, 1448, 3030, 3121, 3127, 3425], "bonded_neighbours_Å": {"In2": "C114 2.16, N22 2.19, N23 2.19, N6 2.20", "C114": "H116 1.09, H117 1.09, H115 1.09, In2 2.16"}, "bader_charges_e": {"In2": 1.48, "C114": -0.37}, "gap_eV": {"r²SCAN+rVV10": 1.22, "HSE06-D3(BJ)": 1.84}, "band_edges_from_the_vacuum_eV": {"r²SCAN+rVV10": {"highest_filled": -5.35, "lowest_empty": -4.13}, "HSE06-D3(BJ)": {"highest_filled": -5.7, "lowest_empty": -3.86}}, "dipole_e_Å": 0.57}, {"state": "the arriving gas", "is": "a molecule of H₂O", "lengths_Å": {"O118–H119": 0.96}, "stiff_vibrations_per_cm": [1642, 3812, 3915], "bonded_neighbours_Å": {"O118": "H119 0.96, H120 0.96", "H119": "O118 0.96"}, "bader_charges_e": {"O118": -1.14, "H119": 0.57}, "homo_lumo_gap_eV": {"r²SCAN+rVV10": 7.22, "HSE06-D3(BJ)": 7.97}}, {"state": "the path's start", "is": "a minimum", "energy_eV": -0.91, "lengths_Å": {"H119–C114": 2.5, "O118–H119": 0.97, "In2–C114": 2.17, "O118–In2": 3.91}, "bonded_neighbours_Å": {"In2": "N23 2.17, N22 2.18, N6 2.20, C114 2.17", "C114": "H117 1.09, H115 1.09, H116 1.09, In2 2.17", "O118": "H119 0.97, H120 0.99, In3 2.31", "H119": "O118 0.97"}, "bader_charges_e": {"In2": 1.49, "C114": -0.38, "O118": -1.2, "H119": 0.6, "sum over the atoms from the gas": 0.02}, "gap_eV": {"r²SCAN+rVV10": 1.24, "HSE06-D3(BJ)": 1.87}, "dipole_e_Å": 0.75, "other_bonds_since_the_reactants": "In3–O118 formed"}, {"state": "the saddle", "is": "a saddle", "energy_eV": -0.09, "lengths_Å": {"H119–C114": 1.34, "O118–H119": 1.33, "In2–C114": 2.39, "O118–In2": 3.22}, "angles_deg": {"O118–H119–C114": 161, "In2–C114–H119": 70}, "imaginary_wavenumber_per_cm": 1122, "stiff_vibrations_per_cm": [1446, 1520, 1592, 2974, 3065, 3133, 3435, 3800], "bonded_neighbours_Å": {"In2": "N23 2.11, N22 2.14, N6 2.15, C114 2.39", "C114": "H116 1.09, H115 1.09, H117 1.10, H119 1.34, In2 2.39", "O118": "H120 0.96, In3 2.14", "H119": "C114 1.34"}, "bader_charges_e": {"In2": 1.58, "C114": -0.44, "O118": -1.2, "H119": 0.42}, "gap_eV": {"r²SCAN+rVV10": 1.16, "HSE06-D3(BJ)": 1.79}, "dipole_e_Å": 0.79, "other_bonds_since_the_reactants": "In3–O118 formed"}, {"state": "the path's end", "is": "a minimum", "energy_eV": -1.05, "lengths_Å": {"H119–C114": 1.09, "O118–H119": 3.22, "In2–C114": 3.67, "O118–In2": 2.17}, "bonded_neighbours_Å": {"In2": "N23 2.12, N22 2.15, N6 2.16, O118 2.17", "C114": "H115 1.09, H119 1.09, H117 1.09, H116 1.09", "O118": "H120 0.96, In2 2.17, In3 2.29", "H119": "C114 1.09"}, "bader_charges_e": {"In2": 1.65, "C114": -0.04, "O118": -1.23, "H119": 0.01}, "gap_eV": {"r²SCAN+rVV10": 1.17, "HSE06-D3(BJ)": 1.8}, "dipole_e_Å": 0.84, "other_bonds_since_the_reactants": "In3–O118 formed"}, {"state": "the surface after the step", "is": "a minimum", "lengths_Å": {"O118–In2": 2.17}, "stiff_vibrations_per_cm": [3436, 3809], "bonded_neighbours_Å": {"In2": "N23 2.12, N22 2.15, N6 2.16, O118 2.17", "O118": "H120 0.96, In2 2.17, In3 2.28"}, "bader_charges_e": {"In2": 1.64, "O118": -1.23}, "gap_eV": {"r²SCAN+rVV10": 1.16, "HSE06-D3(BJ)": 1.78}, "band_edges_from_the_vacuum_eV": {"r²SCAN+rVV10": {"highest_filled": -5.13, "lowest_empty": -3.98}, "HSE06-D3(BJ)": {"highest_filled": -5.48, "lowest_empty": -3.7}}, "dipole_e_Å": 0.74, "other_bonds_since_the_reactants": "In3–O118 formed"}, {"state": "the leaving gas", "is": "a molecule of CH₄", "lengths_Å": {"H119–C114": 1.09}, "bonded_neighbours_Å": {"C114": "H115 1.09, H117 1.09, H116 1.09, H119 1.09", "H119": "C114 1.09"}, "bader_charges_e": {"C114": 0.02, "H119": -0.01}, "homo_lumo_gap_eV": {"r²SCAN+rVV10": 9.73, "HSE06-D3(BJ)": 10.18}}]}, "structures": {"about": "Positions in Å of the reacting groups and the atoms that hold them, with the vacuum along +z. The slab is periodic in its plane, so two bonded atoms may be printed a cell apart. The minima and saddles are r²SCAN+rVV10's.", "the path's start": "In2 5.32 2.77 14.96; In3 8.83 2.92 14.58; N6 5.31 4.96 14.75; N22 3.58 2.16 13.80; N23 7.03 2.15 13.77; C114 5.45 2.20 17.05; H115 6.15 1.37 17.15; H116 5.74 3.03 17.69; H117 4.48 1.84 17.40; O118 8.71 3.05 16.89; H119 7.86 2.79 17.28; H120 8.66 4.03 16.71", "the saddle": "In2 5.36 2.78 14.77; In3 8.80 2.95 14.77; N6 5.32 4.94 14.77; N22 3.56 2.15 13.80; N23 7.08 2.14 13.73; C114 5.36 2.10 17.05; H115 5.67 1.15 17.50; H116 5.24 2.87 17.82; H117 4.35 1.86 16.69; O118 7.94 2.45 16.66; H119 6.62 2.32 16.65; H120 8.15 3.15 17.29", "the path's end": "In2 5.45 2.79 14.75; In3 8.68 2.94 14.77; N6 5.31 4.95 14.75; N22 3.60 2.16 13.85; N23 7.09 2.10 13.60; C114 3.06 1.72 17.33; H115 2.88 1.55 18.39; H116 2.89 2.78 17.13; H117 2.41 1.08 16.74; O118 7.00 2.59 16.27; H119 4.10 1.46 17.10; H120 6.98 3.11 17.08"}, "run_times": ["relaxations with the learned potential PET-MAD and D3(BJ) (117 atoms): 24 s on 8 vCPUs (AMD EPYC).", "search for the step's paths with the learned potential PET-MAD and D3(BJ) (120 atoms): 3,231 s on 16 vCPUs (AMD EPYC).", "r²SCAN+rVV10 relaxation in our DFT code, with the learned potential PET-MAD choosing the steps, 4 runs (115 to 120 atoms): 108 to 198 s each on 16 vCPUs (AMD EPYC, Intel Xeon).", "r²SCAN+rVV10 single point in our DFT code, with a search for lower electronic states, 7 runs (115 to 120 atoms): 226 to 759 s each on 16 vCPUs (Intel Xeon, Intel Xeon 6975P-C).", "r²SCAN+rVV10 relaxation of a molecule in our DFT code, with the learned potential PET-MAD choosing the steps, 2 runs (3 to 5 atoms): 17 to 33 s each on 8 vCPUs (AMD EPYC, Intel Xeon).", "r²SCAN+rVV10 single point of a molecule in our DFT code, with a search for lower electronic states, 2 runs (3 to 5 atoms): 13 to 51 s each on 8 vCPUs (AMD EPYC, Intel Xeon).", "r²SCAN+rVV10 search for saddles and their ends in our DFT code, with the learned potential PET-MAD choosing the steps (120 atoms): 2,077 s on 16 vCPUs (Intel Xeon).", "rev-vdW-DF2 single point of a molecule in our DFT code, with a search for lower electronic states, 2 runs (3 to 5 atoms): 9 to 24 s each on 8 vCPUs (AMD EPYC, Intel Xeon).", "RPBE single point of a molecule in our DFT code, with a search for lower electronic states, 2 runs (3 to 5 atoms): 5 to 8 s each on 8 vCPUs (AMD EPYC, AMD EPYC 9755).", "HSE06-D3(BJ) single point of a molecule in our DFT code, with a search for lower electronic states, 2 runs (3 to 5 atoms): 10 to 23 s each on 8 vCPUs (AMD EPYC, AMD EPYC 9755).", "rev-vdW-DF2 single point in our DFT code, with a search for lower electronic states (117 atoms): 234 s on 16 vCPUs (Intel Xeon).", "RPBE single point in our DFT code, with a search for lower electronic states (117 atoms): 142 s on 16 vCPUs (Intel Xeon 6975P-C).", "HSE06-D3(BJ) single point in our DFT code, with a search for lower electronic states (117 atoms): 35 s on one H100.", "rev-vdW-DF2 single points on 4 structures in our DFT code, with a search for lower electronic states (120 atoms): 1,337 s on 16 vCPUs (Intel Xeon).", "RPBE single points on 4 structures in our DFT code, with a search for lower electronic states (120 atoms): 691 s on 16 vCPUs (Intel Xeon).", "HSE06-D3(BJ) single points on 4 structures in our DFT code, with a search for lower electronic states (120 atoms): 118 s on one H100.", "r²SCAN+rVV10 force constants by finite differences in our DFT code, 5 runs (115 to 120 atoms): 1,376 to 3,982 s each on 16 vCPUs (Intel Xeon, Intel Xeon 6975P-C).", "r²SCAN+rVV10 force constants by finite differences in our DFT code, 2 runs (3 to 5 atoms): 33 to 124 s each on 8 vCPUs (AMD EPYC, Intel Xeon)."]}